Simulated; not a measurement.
{"formula": "CrOF", "space_group": "Cmcm", "property": "magnetocrystalline anisotropy and orbital moments", "method": {"name": "r²SCAN with spin–orbit coupling, in the projected form, by second variation", "program": "dft", "known_error": "On insulators with first-row d³ or high-spin d⁵ ions in our tests, it missed the measured anisotropy by up to 0.35 meV per magnetic atom. On eight of those in the DFT code, second variation missed by up to 0.13 meV, which was half of that crystal's measured value, and gave the wrong sign for one with a tiny anisotropy. r²SCAN has no unique form for spins that can tilt. On 60 random magnets with small cells, in the DFT code but with older PAW data and coarser k-meshes, the spin–orbit part in its multicollinear form, which we trust less, differed from the projected form's by a median of 21%, and had the other sign for 6. In the projected form, second variation came within 10% of self-consistent runs for 56 of the 58 of those that had both."}, "notes": ["These values belong to the calculated collinear order, which may well not be the real one, and another order would have others.", "The anisotropy is for 0 K, and includes the dipolar energy. We haven't tested the orbital moments against measurements.", "The remaining notes are on the crystal's structure and ground state.", "In our tests on oxides, the gap in r²SCAN with a U missed measured ones by 0.5 eV on average, and was about as often too wide as too narrow.", "r²SCAN+U+rVV10 can choose the wrong magnetic order, or give one to a crystal that really has none."], "caution": "Some of these results are doubtful; see the notes after them.", "structure": {"cell": {"a": 3.878, "b": 13.027, "c": 2.985}, "sites": [["Cr", "4c", 0, 0.1842, 0.25], ["O", "4c", 0, 0.7143, 0.25], ["F", "4c", 0, 0.9103, 0.25]], "relaxed_in": "r²SCAN+U+rVV10 (U = 1 eV on Cr)", "starting_structure": "a calculated one from the Alexandria database"}, "values": {"anisotropy_constant_MJ_per_m3": 0.017, "anisotropy_energy_meV_per_magnetic_atom": 0.0041, "easy_axis": "a", "hard_axis": "c", "direction_is_clear_of_the_known_error": false, "spin_magnetisation_T": 0.93, "orbital_moments_μB": {"spins along a": {"Cr": -0.024}, "spins along b": {"Cr": -0.025}}}, "ground_state": {"method": "r²SCAN+U+rVV10", "program": "dft", "energy_above_hull_meV_per_atom": 72, "magnetic_order": "ferromagnetic", "kind_of_order_is_decided_in_this_method": false}, "notes_on_the_results": {"notes": ["Spin–orbit coupling is added to the collinear state by second variation. In r²SCAN the spin moments within atomic spheres are Cr 2.42, F 0.04 μB. This calculation leaves out the U, so its moments and gap differ from the ground state's. Without spin–orbit coupling, and on a rough k-mesh, the gap is about 2.1 eV.", "The easiest direction comes out as a. Spins along b cost 0.0041 meV per magnetic atom more, and along c, the hardest, 0.0433. The barrier between the first two is K = 0.0174 MJ/m³. K is less than semilocal functionals usually miss by in an insulator, so which direction is easier isn't settled.", "In meV per magnetic atom, the energy along b less that along a is made of −0.0288 from spin–orbit coupling in second variation and +0.0329 from the dipolar fields between the atoms (without a sample's shape). Half the change in each element's spin–orbit energy is Cr −0.0299, O −0.0014, F +0.0024. That splits what two elements cause together equally between them, and would add up to the first part if second order were exact.", "Orbital moments are means over a site's atoms, projected on orthogonalised (Löwdin) atomic orbitals, in second variation, and positive where parallel to the atom's spin.", "The anisotropy field 2|K|/M would be 0.047 T and the hardness 0.16, but no field, magnetic hardness or energy product is given as a value, since K's sign isn't settled.", "The dipolar part is summed over the spin density of the run without spin–orbit coupling. It leaves out each atom's field on itself, taking an atom to be all the points that lie nearest to it. With touching spheres as the atoms, it would be +0.0308 meV per magnetic atom, in place of +0.0329.", "In its projected form, r²SCAN sees the spin density only along the direction that is being tested, so a tilt of the spins away from that direction has no exchange field.", "The finest k-mesh has 1,120 points, with a smearing of 0.05 eV. The directions are compared by their free energies at that smearing. The PAW data and the cutoff, of 627 eV, are the defaults of the DFT code.", "The remaining notes are on the crystal's structure and ground state.", "Another structure of this formula, one from the Materials Project in space group Pmmn, lies 29 meV per atom below the crystal.", "The magnetic order is undecided, since the lowest states are too close to rank with confidence."]}, "run_times": {"this_property": ["r²SCAN single point (6 atoms, 140 k-points, spin-polarised): 13 s on 4 vCPUs (Intel Xeon).", "NumPy and SciPy, dipolar sum over the spin density: 4 s on 4 vCPUs (Intel Xeon).", "r²SCAN single point with force-theorem magnetic anisotropy, continued from the converged state, 2 runs (6 atoms, 140 k-points, spin-polarised): 47 s and 74 s (1,120-point k-mesh for the non-self-consistent bands) on 4 vCPUs (Intel Xeon).", "Together these used 9.2 vCPU-minutes."]}}